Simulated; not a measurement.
{"material": "Ba₀.₅Sr₀.₅Hf₀.₅Ge₀.₅O₃/La₀.₅Bi₀.₅Al₀.₂₅Sc₀.₇₅O₃ on KNbO₃(001)", "family": "junctions of perovskite oxides", "design": {"substrate": "KNbO3", "face": "001", "first": "Ba0.5Sr0.5Hf0.5Ge0.5O3", "second": "La0.5Bi0.5Al0.25Sc0.75O3"}, "junction": "Ba₀.₅Sr₀.₅Hf₀.₅Ge₀.₅O₃/La₀.₅Bi₀.₅Al₀.₂₅Sc₀.₇₅O₃ on KNbO₃(001)", "structure": "perovskite", "substrate": "KNbO₃", "face": "(001)", "method": {"program": "dft", "version": "0.2.0 for most permittivities and relaxations of superlattices", "settings": "PAW at 520 eV. Each layer is relaxed in r²SCAN as a strained bulk crystal. Its band edges are those of a dielectric-dependent hybrid, which is PBE0 with its share of exact exchange set once to the inverse of the layer's electronic permittivity in r²SCAN. r²SCAN adds the shifts from a finer k-mesh and from spin–orbit coupling. The potentials at the atoms of an r²SCAN superlattice line up the two layers, whose middles are held while the interfaces relax, and the barriers are the mean of its two interfaces'."}, "check_against_measurements": {"summary": "The barrier for holes was compared with five measured junctions (Schafranek et al., 2011; Treske et al., 2015; Baniecki et al., 2017; Kim et al., 2019; Hoffmann et al., 2026), which are too few for a verdict. Two of the five are photoemission values that their authors think 0.3 and 0.4 eV too small, and two more junctions were left out since laboratories disagree. Its mean error was 0.58 eV in a value, more than the measured values' mean size of 0.34 eV, and 0.43 eV in a change between two junctions, which beats predicting no change (0.73 eV) only through one of the five. Two barriers calculated as 1.1 eV were measured as 0.16 and 0.30 eV, and one calculated as −0.54 eV as 0.15 eV. HSE06, which hadn't been chosen beforehand, did better on the same five, with 0.37 eV in a value and 0.16 eV in a change. The barrier for electrons did worse than predicting no change, with a mean error of 1.2 eV on six junctions, whose values were derived from valence offsets and gaps, or from tunnelling fits that their authors call underestimates (Kim et al., 2017 and 2019; Cho et al., 2021). Alloys and the gaps are unchecked.", "properties": {"barrier for holes": {"bar": "missed, with too few cases, an error in a change of 0.43 eV, against a bar of 0.35 and 0.73 for predicting no change, and an error in a value of 0.58 eV, against a bar of 0.17", "least_change_taken_as_resolved": "0.75 eV"}}, "failed": {"barrier for electrons": "an error in a change of 0.83 eV, against a bar of 0.13 and 0.27 for predicting no change"}}, "warnings": "An alloy is one small ordered cell, the interfaces are undoped, and the atoms don't vibrate. Whether a layer could be grown, or would relax its strain, separate or take another structure, is untested. Each bulk layer keeps a centre of inversion, so a ferroelectric is calculated unpolarised. The superlattice's free planes can polarise. In five junctions with a titanate, barring their moves in the plane changed the r²SCAN line-up by up to 0.05 eV. Relaxed in the DFT code's r²SCAN, eleven alloys' lattice constants lay from 0.1% below to 0.8% above the interpolated ones, so an alloy's strains can be out by that much. Two B cations in equal amounts are in rock-salt order, whose gap may be far from a random alloy's. The layers share an AO plane at one interface and a BO₂ plane at the other, and the barriers are the mean of the two. Those planes leave no charge even where the cations' valences differ, so any electron gas is left out.", "definitions": "The barrier for electrons is the second layer's conduction edge less the first's, and that for holes is the first's valence edge less the second's. Of the four methods, the last is the result, and the only one that the check against measurements speaks of. The substrate only sets the lattice in the plane. Strain is positive under tension, against a lattice that in an alloy is interpolated linearly between calculated ones.", "barriers_from_the_first_layer_into_the_second_eV": {"r²SCAN": {"electrons": -0.853, "holes": -0.54}, "HSE06": {"electrons": -1.002, "holes": -0.83}, "dielectric-dependent hybrid": {"electrons": -1.136, "holes": -1.032}, "that hybrid with spin–orbit coupling": {"electrons": -1.62, "holes": -1.024}}, "calculated_alignment": "straddling (type I)", "layers": [{"material": "Ba₀.₅Sr₀.₅Hf₀.₅Ge₀.₅O₃", "is_an_ordered_model_of_an_alloy": true, "strains_along_the_cell_vectors_in_the_plane_percent": [0.0, 0.0], "principal_strains_in_the_plane_percent": [0.0, 0.0], "strain_along_the_growth_percent": -0.35, "mean_bonds_A": {"Hf–O": 2.076, "Ge–O": 1.916}, "mean_B_O_B_angles_degrees": {"in the plane": 178.1, "across the plane": 179.9}, "electronic_permittivity_r2scan": 4.2, "share_of_exact_exchange": 0.238, "orbitals_of_the_edges_r2scan": {"valence": {"O 2p": 1.0}, "conduction": {"O 2s": 0.176, "O 2p": 0.144, "Hf 6s": 0.013, "Hf 5d": 0.309, "Ge 4s": 0.354}}, "gap_eV": {"r²SCAN": 4.994, "HSE06": 6.141, "dielectric-dependent hybrid": 6.773, "that hybrid with spin–orbit coupling": 6.757}, "structure_before_relaxing_A": {"symbols": ["O", "O", "O", "O", "O", "O", "O", "O", "O", "O", "O", "O", "Hf", "Ge", "Ge", "Hf", "Ba", "Sr", "Ba", "Sr"], "cell": [[5.652, 0.0, 0.0], [0.0, 5.652, 0.0], [0.0, 0.0, 7.993]], "positions": [[1.2717, 1.5543, -0.199828], [4.0977, 1.2717, 0.199828], [1.5543, 4.3803, -0.199828], [4.3803, 4.0977, 0.199828], [0.282595, 0.0, 1.99825], [2.543405, 2.826, 1.99825], [1.2717, 1.5543, 4.196328], [4.0977, 1.2717, 3.796672], [1.5543, 4.3803, 4.196328], [4.3803, 4.0977, 3.796672], [-0.282595, 0.0, 5.99475], [3.108595, 2.826, 5.99475], [0.0, 0.0, 0.0], [2.826, 2.826, 0.0], [0.0, 0.0, 3.9965], [2.826, 2.826, 3.9965], [2.826, 0.0, 1.99825], [0.0, 2.826, 1.99825], [2.826, 0.0, 5.99475], [0.0, 2.826, 5.99475]]}, "structure_after_relaxing_A": {"symbols": ["O", "O", "O", "O", "O", "O", "O", "O", "O", "O", "O", "O", "Hf", "Ge", "Ge", "Hf", "Ba", "Sr", "Ba", "Sr"], "cell": [[5.652, 0.0, 0.0], [0.0, 5.652, 0.0], [0.00017, 0.000262, 7.964675]], "positions": [[1.445994, 1.492018, 7.963166], [4.206115, 1.491614, 0.001361], [1.446055, 4.160649, 7.963315], [4.206176, 4.160245, 0.001509], [0.001606, 0.00029, 2.07251], [2.823754, 2.826021, 1.909754], [1.334274, 1.380387, 3.983706], [4.317625, 1.380187, 3.981088], [1.334545, 4.272075, 3.983587], [4.317896, 4.271875, 3.980969], [5.650563, -2.7e-05, 5.892166], [2.828416, 2.826242, 6.054921], [-0.0, -0.0, 0.0], [2.826, 2.826, 0.0], [8.5e-05, 0.000131, 3.982338], [2.826085, 2.826131, 3.982338], [2.826088, 4.6e-05, 1.991194], [0.000415, 2.826032, 1.991055], [2.826081, 0.000216, 5.973481], [-0.000245, 2.82623, 5.97362]]}}, {"material": "La₀.₅Bi₀.₅Al₀.₂₅Sc₀.₇₅O₃", "is_an_ordered_model_of_an_alloy": true, "strains_along_the_cell_vectors_in_the_plane_percent": [0.48, 0.48], "principal_strains_in_the_plane_percent": [0.48, 0.48], "strain_along_the_growth_percent": 1.02, "mean_bonds_A": {"Al–O": 1.942, "Sc–O": 2.098}, "mean_B_O_B_angles_degrees": {"in the plane": 154.1, "across the plane": 152.4}, "electronic_permittivity_r2scan": 5.11, "share_of_exact_exchange": 0.196, "orbitals_of_the_edges_r2scan": {"valence": {"O 2p": 0.803, "Bi 6s": 0.151, "Bi 6p": 0.033}, "conduction": {"O 2s": 0.084, "O 2p": 0.082, "Sc 4s": 0.016, "Sc 3d": 0.202, "La 6s": 0.041, "La 5d": 0.05, "La 4f": 0.013, "Bi 6s": 0.016, "Bi 6p": 0.488}}, "gap_eV": {"r²SCAN": 3.602, "HSE06": 4.309, "dielectric-dependent hybrid": 4.605, "that hybrid with spin–orbit coupling": 4.114}, "structure_before_relaxing_A": {"symbols": ["O", "O", "O", "O", "O", "O", "O", "O", "O", "O", "O", "O", "Al", "Sc", "Sc", "Sc", "La", "Bi", "La", "Bi"], "cell": [[5.652, 0.0, 0.0], [0.0, 5.652, 0.0], [0.0, 0.0, 7.932177]], "positions": [[1.2717, 1.5543, -0.198303], [4.0977, 1.2717, 0.198303], [1.5543, 4.3803, -0.198303], [4.3803, 4.0977, 0.198303], [0.282602, 0.0, 1.983044], [2.543398, 2.826, 1.983044], [1.5543, 1.2717, 4.164392], [4.3803, 1.5543, 3.767785], [1.2717, 4.0977, 4.164392], [4.0977, 4.3803, 3.767785], [-0.282602, 0.0, 5.949133], [3.108602, 2.826, 5.949133], [0.0, 0.0, 0.0], [2.826, 2.826, 0.0], [0.0, 0.0, 3.966089], [2.826, 2.826, 3.966089], [2.826, 0.0, 1.983044], [0.0, 2.826, 1.983044], [2.826, 0.0, 5.949133], [0.0, 2.826, 5.949133]]}, "structure_after_relaxing_A": {"symbols": ["O", "O", "O", "O", "O", "O", "O", "O", "O", "O", "O", "O", "Al", "Sc", "Sc", "Sc", "La", "Bi", "La", "Bi"], "cell": [[5.652, 0.0, 0.0], [0.0, 5.652, 0.0], [0.043915, -0.154989, 8.035954]], "positions": [[1.483318, 1.11459, 7.698768], [4.368269, 1.395841, 0.316125], [1.327646, 4.10117, 7.719829], [4.212597, 4.382421, 0.337187], [0.444604, 0.182446, 1.894804], [2.357023, 2.651304, 2.003656], [1.789536, 0.969017, 4.295388], [4.539055, 1.609561, 3.588614], [1.15686, 3.88745, 4.44734], [3.90638, 4.527995, 3.740567], [5.251311, -0.337435, 6.14115], [3.338892, 2.845707, 6.032298], [-0.0, -0.0, 0.0], [2.826, 2.826, 0.0], [0.021958, -0.077494, 4.017977], [2.847958, 2.748506, 4.017977], [2.90048, 0.04372, 1.979247], [0.024445, 2.455476, 1.882888], [2.795435, -0.198709, 6.056707], [0.01947, 3.041535, 6.153066]]}}], "superlattice": {"thicknesses_A": {"Ba₀.₅Sr₀.₅Hf₀.₅Ge₀.₅O₃": 21.9, "La₀.₅Bi₀.₅Al₀.₂₅Sc₀.₇₅O₃": 26.1}, "atoms_held": [1, 3, 6, 8, 11, 14, 17, 20, 23, 26, 29, 31, 34, 36, 39, 42, 45, 48, 51, 53, 56, 59, 63, 66, 70, 73, 76, 79, 82, 85, 89, 92, 95, 98, 102, 105, 108, 111, 115, 118], "structure_before_relaxing_A": {"symbols": ["O", "O", "O", "O", "O", "O", "O", "O", "O", "O", "O", "O", "O", "O", "O", "O", "O", "O", "O", "O", "O", "O", "O", "O", "O", "O", "O", "O", "O", "O", "O", "O", "O", "Hf", "Hf", "Hf", "Ge", "Ge", "Ge", "Ge", "Ge", "Hf", "Hf", "Hf", "Ba", "Ba", "Ba", "Sr", "Sr", "Sr", "Ba", "Ba", "Sr", "Sr", "Sr", "O", "O", "O", "O", "O", "O", "O", "O", "O", "O", "O", "O", "O", "O", "O", "O", "O", "O", "O", "O", "O", "O", "O", "O", "O", "O", "O", "O", "O", "O", "O", "O", "O", "O", "O", "O", "O", "O", "O", "Al", "Al", "Al", "Sc", "Sc", "Sc", "Sc", "Sc", "Sc", "Sc", "Sc", "Sc", "Sc", "La", "La", "La", "Bi", "Bi", "Bi", "La", "La", "La", "La", "Bi", "Bi", "Bi"], "cell": [[5.652, 0.0, 0.0], [0.0, 5.652, 0.0], [0.143191, -0.502994, 48.019707]], "positions": [[1.589015, 0.988762, 48.018198], [1.445994, 1.492018, 7.963166], [1.446164, 1.49228, 15.927841], [4.206285, 1.491876, 7.966036], [4.206455, 1.492138, 15.930711], [1.589076, 3.657393, 48.018347], [1.446055, 4.160649, 7.963315], [1.446225, 4.160911, 15.92799], [4.206346, 4.160507, 7.966184], [4.206516, 4.160769, 15.930859], [5.653606, 0.00029, 2.07251], [5.653776, 0.000552, 10.037185], [5.653946, 0.000814, 18.00186], [2.823754, 2.826021, 1.909754], [2.823924, 2.826283, 9.874429], [2.824094, 2.826545, 17.839104], [1.334274, 1.380387, 3.983706], [1.334444, 1.380649, 11.948381], [1.334614, 1.380911, 19.913056], [4.317625, 1.380187, 3.981088], [4.317795, 1.380449, 11.945763], [4.317965, 1.380711, 19.910438], [1.334545, 4.272075, 3.983587], [1.334715, 4.272337, 11.948262], [1.334885, 4.272599, 19.912937], [4.317896, 4.271875, 3.980969], [4.318066, 4.272137, 11.945644], [4.318236, 4.272399, 19.910319], [5.650563, -2.7e-05, 5.892166], [5.650733, 0.000235, 13.856841], [2.828416, 2.826242, 6.054921], [2.828586, 2.826504, 14.019596], [2.828756, 2.826766, 21.984271], [0.0, -0.0, -0.0], [5.65217, 0.000262, 7.964675], [5.65234, 0.000524, 15.92935], [2.82617, 2.826262, 7.964675], [2.82634, 2.826524, 15.92935], [5.652085, 0.000131, 3.982338], [5.652255, 0.000393, 11.947013], [5.652425, 0.000655, 19.911688], [2.826085, 2.826131, 3.982338], [2.826255, 2.826393, 11.947013], [2.826425, 2.826655, 19.911688], [2.826088, 4.6e-05, 1.991194], [2.826258, 0.000308, 9.955869], [2.826428, 0.00057, 17.920544], [5.652415, 2.826032, 1.991055], [5.652585, 2.826294, 9.95573], [5.652755, 2.826556, 17.920405], [2.826081, 0.000216, 5.973481], [2.826251, 0.000478, 13.938156], [5.651755, 2.82623, 5.97362], [5.651925, 2.826492, 13.938295], [5.652095, 2.826754, 21.90297], [1.450849, 1.231552, 23.574659], [1.494764, 1.076563, 31.610613], [1.538679, 0.921574, 39.646567], [4.379715, 1.357814, 24.22797], [4.42363, 1.202825, 32.263924], [4.467545, 1.047836, 40.299878], [4.368269, 1.395841, 0.316125], [1.295177, 4.218132, 23.59572], [1.339092, 4.063143, 31.631674], [1.383007, 3.908154, 39.667628], [4.224043, 4.344394, 24.249032], [4.267958, 4.189405, 32.284986], [4.311873, 4.034416, 40.32094], [4.212597, 4.382421, 0.337187], [0.45605, 0.144419, 25.806649], [0.499965, -0.01057, 33.842603], [0.54388, -0.165559, 41.878557], [2.368469, 2.613277, 25.915501], [2.412384, 2.458288, 33.951455], [2.456299, 2.303299, 41.987409], [1.800982, 0.93099, 28.207233], [1.844897, 0.776001, 36.243187], [1.888812, 0.621012, 44.279141], [4.550501, 1.571534, 27.500459], [4.594416, 1.416545, 35.536413], [4.638331, 1.261556, 43.572367], [1.168306, 3.849423, 28.359185], [1.212221, 3.694434, 36.395139], [1.256136, 3.539445, 44.431093], [3.917826, 4.489968, 27.652412], [3.961741, 4.334979, 35.688366], [4.005656, 4.17999, 43.72432], [5.218842, -0.220473, 22.017041], [5.262757, 5.276538, 30.052995], [5.306672, 5.121549, 38.088949], [5.350587, 4.96656, 46.124903], [3.350338, 2.80768, 29.944143], [3.394253, 2.652691, 37.980097], [3.438168, 2.497702, 46.016051], [5.663446, -0.038027, 23.911845], [5.707361, -0.193016, 31.947799], [5.751276, -0.348005, 39.983753], [2.837446, 2.787973, 23.911845], [2.881361, 2.632984, 31.947799], [2.925276, 2.477995, 39.983753], [2.826, 2.826, -0.0], [5.685404, -0.115521, 27.929822], [5.729319, -0.27051, 35.965776], [5.773234, -0.425499, 44.00173], [2.859404, 2.710479, 27.929822], [2.903319, 2.55549, 35.965776], [2.947234, 2.400501, 44.00173], [2.911926, 0.005693, 25.891092], [2.955841, -0.149296, 33.927046], [2.999756, -0.304285, 41.963], [5.687891, 2.417449, 25.794733], [5.731806, 2.26246, 33.830687], [5.775721, 2.107471, 41.866641], [2.762966, -0.081747, 21.932598], [2.806881, -0.236736, 29.968552], [2.850796, -0.391725, 38.004506], [2.894711, 5.105286, 46.04046], [5.682916, 3.003508, 30.064911], [5.726831, 2.848519, 38.100865], [5.770746, 2.69353, 46.136819]]}, "structure_after_relaxing_A": {"symbols": ["O", "O", "O", "O", "O", "O", "O", "O", "O", "O", "O", "O", "O", "O", "O", "O", "O", "O", "O", "O", "O", "O", "O", "O", "O", "O", "O", "O", "O", "O", "O", "O", "O", "Hf", "Hf", "Hf", "Ge", "Ge", "Ge", "Ge", "Ge", "Hf", "Hf", "Hf", "Ba", "Ba", "Ba", "Sr", "Sr", "Sr", "Ba", "Ba", "Sr", "Sr", "Sr", "O", "O", "O", "O", "O", "O", "O", "O", "O", "O", "O", "O", "O", "O", "O", "O", "O", "O", "O", "O", "O", "O", "O", "O", "O", "O", "O", "O", "O", "O", "O", "O", "O", "O", "O", "O", "O", "O", "O", "Al", "Al", "Al", "Sc", "Sc", "Sc", "Sc", "Sc", "Sc", "Sc", "Sc", "Sc", "Sc", "La", "La", "La", "Bi", "Bi", "Bi", "La", "La", "La", "La", "Bi", "Bi", "Bi"], "cell": [[5.652, 0.0, 0.0], [0.0, 5.652, 0.0], [0.143191, -0.502994, 48.019707]], "positions": [[1.848611, 0.630853, 47.674197], [1.445994, 1.492018, 7.963166], [1.434881, 1.486172, 15.898282], [4.206285, 1.491876, 7.966036], [4.198264, 1.490278, 15.971248], [1.290537, 3.516872, 47.625499], [1.446055, 4.160649, 7.963315], [1.431424, 4.155625, 15.895726], [4.206346, 4.160507, 7.966184], [4.196099, 4.156902, 15.967587], [5.73389, -0.033228, 2.076713], [5.653776, 0.000552, 10.037185], [5.757415, -0.010228, 18.029519], [2.643303, 2.849186, 1.999799], [2.823924, 2.826283, 9.874429], [2.714986, 2.82421, 17.83299], [1.299735, 1.410463, 4.058485], [1.334444, 1.380649, 11.948381], [1.357098, 1.35218, 20.101453], [4.302056, 1.382927, 3.955715], [4.317795, 1.380449, 11.945763], [4.298843, 1.340275, 19.817697], [1.339609, 4.308514, 4.072807], [1.334715, 4.272337, 11.948262], [1.400805, 4.327523, 20.134979], [4.323998, 4.275446, 3.979653], [4.318066, 4.272137, 11.945644], [4.341752, 4.255376, 19.814332], [5.611045, 0.016376, 5.908076], [5.650733, 0.000235, 13.856841], [2.845078, 2.828008, 6.085675], [2.828586, 2.826504, 14.019596], [3.117091, 2.825615, 21.893863], [-0.036844, 0.008065, -0.011682], [5.65217, 0.000262, 7.964675], [5.655937, -0.004346, 15.944389], [2.82617, 2.826262, 7.964675], [2.805735, 2.822756, 15.930426], [5.653267, 0.015214, 4.009941], [5.652255, 0.000393, 11.947013], [5.635728, -0.009831, 19.984965], [2.808204, 2.847104, 4.020778], [2.826255, 2.826393, 11.947013], [2.857005, 2.810719, 19.912684], [2.818986, 0.044797, 2.041781], [2.826258, 0.000308, 9.955869], [2.827026, -0.010287, 17.933969], [5.669292, 2.872661, 2.134907], [5.652585, 2.826294, 9.95573], [5.642362, 2.816287, 17.904136], [2.823409, 0.01161, 5.996952], [2.826251, 0.000478, 13.938156], [5.643363, 2.830242, 6.014131], [5.651925, 2.826492, 13.938295], [5.67195, 2.780985, 21.967546], [1.50799, 1.232175, 23.562295], [1.494764, 1.076563, 31.610613], [1.5231, 0.930627, 39.611508], [4.459817, 1.461334, 24.129936], [4.42363, 1.202825, 32.263924], [4.451017, 1.024512, 40.268415], [4.662119, 1.83033, 0.133692], [1.33608, 4.259881, 23.636562], [1.339092, 4.063143, 31.631674], [1.400807, 3.916797, 39.648268], [4.168337, 4.493445, 24.041892], [4.267958, 4.189405, 32.284986], [4.325163, 4.008763, 40.296008], [3.923196, 4.603368, 0.009734], [0.430233, 0.177822, 25.777935], [0.499965, -0.01057, 33.842603], [0.54597, -0.184602, 41.817042], [2.395765, 2.580452, 25.89945], [2.412384, 2.458288, 33.951455], [2.456802, 2.270459, 41.938955], [1.792758, 0.941355, 28.190547], [1.844897, 0.776001, 36.243187], [1.867215, 0.616527, 44.205929], [4.555797, 1.585175, 27.494381], [4.594416, 1.416545, 35.536413], [4.654078, 1.24234, 43.512727], [1.168089, 3.857135, 28.349862], [1.212221, 3.694434, 36.395139], [1.290889, 3.532156, 44.403435], [3.904543, 4.506663, 27.604894], [3.961741, 4.334979, 35.688366], [4.00438, 4.14781, 43.659521], [5.337864, 0.01013, 21.868172], [5.257973, 5.276303, 30.04201], [5.306672, 5.121549, 38.088949], [5.349032, 5.419789, 45.944875], [3.350136, 2.816451, 29.935201], [3.394253, 2.652691, 37.980097], [3.523084, 2.410725, 45.92579], [5.715, -0.046646, 23.823756], [5.707361, -0.193016, 31.947799], [5.751591, -0.354594, 39.954243], [2.819058, 2.861055, 23.903373], [2.881361, 2.632984, 31.947799], [2.922292, 2.467945, 39.956457], [2.857346, 2.823623, -0.051445], [5.676545, -0.113031, 27.913778], [5.729319, -0.27051, 35.965776], [5.791208, -0.529041, 43.89834], [2.865292, 2.720929, 27.919813], [2.903319, 2.55549, 35.965776], [2.922969, 2.360187, 43.92552], [2.908247, 0.044813, 25.83483], [2.955841, -0.149296, 33.927046], [2.99491, -0.323422, 41.906662], [5.706609, 2.402789, 25.780027], [5.731806, 2.26246, 33.830687], [5.766879, 2.089468, 41.82712], [2.833839, -0.045268, 22.008307], [2.795608, -0.229381, 29.953723], [2.850796, -0.391725, 38.004506], [2.896289, 4.949962, 45.893963], [5.68356, 3.006631, 30.057682], [5.726831, 2.848519, 38.100865], [5.719173, 2.089238, 46.032021]]}}, "run_times": ["r²SCAN relaxation of a strained layer in the DFT code, 4 runs (20 atoms): 67 to 152 s each on 16 vCPUs (Intel Xeon).", "r²SCAN bands and permittivity of a strained layer in the DFT code, 2 runs (20 atoms): 189 to 197 s each on 16 vCPUs (Intel Xeon).", "r²SCAN, HSE06, dielectric-dependent hybrid and spin–orbit levels of a strained layer in the DFT code, 2 runs (20 atoms): 170 to 443 s each on 16 vCPUs (AMD EPYC, Intel Xeon).", "r²SCAN relaxation of the superlattice (120 atoms): 329 s on 16 vCPUs (Intel Xeon)."]}